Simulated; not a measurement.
{"material": "YHg3", "space_group": "P6_3/mmc (194)", "method": "Plane-wave PAW DFT in our DFT code, on a perfect, fully ordered crystal, which may really be disordered, or stable only at another pressure or temperature. The main method, r²SCAN, relaxed it at 0 K within its space group, and searched its primitive cell for a lower electronic or magnetic state. Its Fermi surface is in r²SCAN, PBEsol, LAK (the meta-GGA of Lebeda, Aschebrock and Kümmel), HSE06 and r²SCAN with spin–orbit coupling, all from that structure and any moments, with no further search. Spin–orbit coupling is left out unless it's named. The interpolated bands were cut into sheets at a row of energies, for a thermal mean at 295 K, and Chambers's formula was summed over the electrons' semiclassical orbits on them, without magnetic breakdown. Except in any section on phonons, the scattering isn't calculated. Every state is assumed to have either the same mean free path λ or the same relaxation time, whose size then cancels from the weak-field Hall coefficient. In r²SCAN, PBEsol, LAK and r²SCAN with spin–orbit coupling the sheets are the program's coarser ones, since the run with the usual ones failed. The Hall tensors for assumed scattering in r²SCAN, PBEsol, LAK and r²SCAN with spin–orbit coupling, at 295 K, and any bands' parts of them, come instead from further runs, in which our own code summed the weak-field limit of Chambers's formula over the sheets' triangles, with no orbits. Those sheets were cut at the usual accuracy, though in r²SCAN, PBEsol, LAK and r²SCAN with spin–orbit coupling without the program's optional refinement.", "definitions": "The Hall tensor R is that of E = (R B) × J, and is negative for electrons. Its mean is a third of its trace. The Hall density is 1/|eR|, from that mean, and counts the carriers only for a single round pocket. ρλ is the resistivity times an equal path, and its mean is that of the mean conductivity. The Hall mobility is the size of the mean R over the mean resistivity, so in an anisotropic metal it mixes directions. It's left out where the anisotropy is extreme, or puts it above the mobility for every choice of axes. The ballistic conductance is per area of the named plane. x lies along a, y in the plane of a and b, and z at right angles to both.", "tests": "Our tests, as shares of a Hall tensor's largest component (or of 0.5e-10 m³/C, if that is more), for assumed scattering: in the main method, finer meshes and sheets moved about 4,000 metals' tensors at 0 K by a median 0.3%, about one in 100 by over 10%, and the worst by 56%. Our own sum over the triangles stands in for the orbits where the usual sheets failed, where ρλ differs over tenfold between directions, or where the tensors at 0 and 295 K lie very far apart. In PBEsol, VASP with BoltzTraP2 repeated 131 cells of up to 8 atoms within a median 2.5% for equal paths and 5% for equal times, though a tenth were over about 20% off, and the worst 73%. The finer settings moved the mean transverse magnetoresistance at 100 T nm by a median 0.3% of itself and up to 20%, where it's over 0.001%. HSE06's k-mesh is twice as coarse as the others', and neither it nor the phonons' meshes were tested.", "lab_check": "Our Hall coefficients missed their lab check, which was fixed beforehand for equal paths. In 15 nonmagnetic compounds at room temperature, two of them silicides and none an aluminide, the main method's differed from the measured ones by a median 59%, with one sign wrong, and 5 of 14 elements' signs were wrong too. For equal times the compounds' differed by 57%, with no sign wrong. With the phonons' own scattering they differed by 39%, with no sign wrong, in the 14 that gave a value. Most of the measurements are of films or were read off figures, and three doubtful ones were left out. Other studies of three of our worst misses, which we looked for only afterwards, differ from those used by up to tenfold and lie nearer to ours, so these figures may overstate our errors up to twofold.", "series": ["Crystals in P6_3/mmc with 6 Hg and 2 X in the primitive cell: Hall coefficients"], "doubts": ["Some of these results are doubtful; see the notes after them."], "with_the_phonons'_scattering": "Its phonons weren't calculated, so its stability is unchecked too.", "Hall_coefficient_at_295_K_for_assumed_scattering_1e-10_m3_C": {"r²SCAN": {"equal_mean_free_paths": {"field along a": -1.3, "field along c": 3.35, "mean": 0.252}, "equal_relaxation_times": {"field along a": -1.51, "field along c": -0.147, "mean": -1.05}}, "PBEsol": {"equal_mean_free_paths": {"field along a": -1.27, "field along c": 3.42, "mean": 0.293}, "equal_relaxation_times": {"field along a": -1.51, "field along c": -0.052, "mean": -1.03}}, "LAK": {"equal_mean_free_paths": {"field along a": -1.21, "field along c": 2.93, "mean": 0.171}, "equal_relaxation_times": {"field along a": -1.45, "field along c": -0.373, "mean": -1.09}}, "HSE06": {"equal_mean_free_paths": {"field along a": -1.1, "field along c": 3.45, "mean": 0.415}, "equal_relaxation_times": {"field along a": -1.42, "field along c": -0.135, "mean": -0.989}}, "r²SCAN with spin–orbit coupling": {"equal_mean_free_paths": {"field along a": -1.5, "field along c": 1.45, "mean": -0.515}, "equal_relaxation_times": {"field along a": -2.14, "field along c": -1.8, "mean": -2.03}}}, "its_mean_for_equal_paths": {"sign": "The methods disagree on its sign.", "range_across_methods_1e-10_m3_C": 0.93, "as_percent_of_their_mean_size": 280.0, "equal_times_give_the_opposite_sign_in": ["r²SCAN", "PBEsol", "LAK", "HSE06"]}, "from_that_mean": {"r²SCAN with spin–orbit coupling": {"sign": "as of electrons", "Hall_density_1e22_per_cm3": 12.1, "Hall_density_per_atom": 2.83, "Hall_mobility_for_each_nm_of_path_cm2_V_s": 0.36}}, "by_band_in_r²SCAN_for_equal_paths": {"about": "The bands near the Fermi level, upwards in energy, but for those with next to no part. Two that a screw axis sticks together on a face of the zone count as one.", "bands": [{"percent_of_the_conductivity": 0.3, "part_of_the_mean_Hall_coefficient_1e-10_m3_C": 0.264}, {"percent_of_the_conductivity": 85.4, "part_of_the_mean_Hall_coefficient_1e-10_m3_C": 1.23}, {"percent_of_the_conductivity": 14.3, "part_of_the_mean_Hall_coefficient_1e-10_m3_C": -1.24}]}, "magnetoresistance": {"about": "The rise of the resistivity in a field, in % and to no finer than 0.001, for equal paths. It depends only on the field times the path. A mean is over fields and currents along x, y and z. These values have no lab check.", "transverse_mean": {"r²SCAN": {"100 T nm": 2.3, "1000 T nm": 62.0}, "PBEsol": {"100 T nm": 2.3, "1000 T nm": 62.0}, "LAK": {"100 T nm": 2.4, "1000 T nm": 63.0}, "HSE06": {"100 T nm": 2.2, "1000 T nm": 61.0}, "r²SCAN with spin–orbit coupling": {"100 T nm": 2.2, "1000 T nm": 60.0}}, "longitudinal_mean": {"r²SCAN": {"100 T nm": 1.0, "1000 T nm": 19.0}, "PBEsol": {"100 T nm": 1.0, "1000 T nm": 20.0}, "LAK": {"100 T nm": 1.1, "1000 T nm": 20.0}, "HSE06": {"100 T nm": 0.96, "1000 T nm": 19.0}, "r²SCAN with spin–orbit coupling": {"100 T nm": 0.82, "1000 T nm": 17.0}}, "in_r²SCAN_at_100_T_nm": {"field along x": {"current along x": 1.1, "current along y": 2.3, "current along z": 2.2}, "field along y": {"current along x": 2.3, "current along y": 1.1, "current along z": 2.2}, "field along z": {"current along x": 2.5, "current along y": 2.5, "current along z": 0.78}}}, "Fermi_surface": {"r²SCAN": {"rho_lambda_1e-16_ohm_m2": {"along a": 13.7, "along c": 14.2, "mean": 13.8}, "mean_speed_1e5_m_s": 7.52, "ballistic_conductance_1e15_S_m2": {"(0001)": 0.522, "(10-10)": 0.533, "(11-20)": 0.551, "(10-11)": 0.541}}, "PBEsol": {"rho_lambda_1e-16_ohm_m2": {"along a": 13.6, "along c": 14.2, "mean": 13.8}, "mean_speed_1e5_m_s": 7.12, "ballistic_conductance_1e15_S_m2": {"(0001)": 0.522, "(10-10)": 0.537, "(11-20)": 0.554, "(10-11)": 0.542}}, "LAK": {"rho_lambda_1e-16_ohm_m2": {"along a": 13.8, "along c": 14.1, "mean": 13.9}, "mean_speed_1e5_m_s": 7.29, "ballistic_conductance_1e15_S_m2": {"(0001)": 0.527, "(10-10)": 0.532, "(11-20)": 0.549, "(10-11)": 0.54}}, "HSE06": {"rho_lambda_1e-16_ohm_m2": {"along a": 13.9, "along c": 14.5, "mean": 14.1}, "mean_speed_1e5_m_s": 8.56, "ballistic_conductance_1e15_S_m2": {"(0001)": 0.511, "(10-10)": 0.524, "(11-20)": 0.541, "(10-11)": 0.531}}, "r²SCAN with spin–orbit coupling": {"rho_lambda_1e-16_ohm_m2": {"along a": 13.8, "along c": 15.3, "mean": 14.3}, "mean_speed_1e5_m_s": 6.93, "ballistic_conductance_1e15_S_m2": {"(0001)": 0.485, "(10-10)": 0.521, "(11-20)": 0.535, "(10-11)": 0.521}}}, "at_0_K": {"Hall_coefficient_1e-10_m3_C": {"r²SCAN": {"equal_mean_free_paths": {"field along a": -1.42, "field along c": 3.54, "mean": 0.232}, "equal_relaxation_times": {"field along a": -1.69, "field along c": -0.055, "mean": -1.15}}}, "largest_change_of_a_component_with_finer_meshes_and_sheets_in_r²SCAN": {"equal_mean_free_paths": {"1e-10_m3_C": 0.003, "percent_of_the_largest_component": 0.1}, "equal_relaxation_times": {"1e-10_m3_C": 0.006, "percent_of_the_largest_component": 0.3}}}, "copper_calculated_likewise": {"Hall_coefficient_at_295_K_1e-10_m3_C": {"with_the_phonons'_scattering": {"r²SCAN": -0.399, "PBEsol": -0.389, "RPBE": -0.477}, "equal_mean_free_paths": {"r²SCAN": -0.357, "PBEsol": -0.358, "LAK": -0.35, "HSE06": -0.375}, "equal_relaxation_times": {"r²SCAN": -0.452, "PBEsol": -0.453, "LAK": -0.444, "HSE06": -0.472}}, "transverse_magnetoresistance_at_100_T_nm_percent": {"r²SCAN": 0.027, "PBEsol": 0.027, "LAK": 0.027, "HSE06": 0.028}}, "structure_in_r²SCAN": {"conventional_cell": {"lengths_A": [6.6157, 6.6157, 4.9337], "angles_deg": [90.0, 90.0, 120.0]}, "primitive_vectors_A": [[6.6157, 0.0, 0.0], [-3.3078, 5.7293, 0.0], [0.0, 0.0, 4.9337]], "fractional_sites": [["Y", 0.3333, 0.6667, 0.25], ["Y", 0.6667, 0.3333, 0.75], ["Hg", 0.8349, 0.6698, 0.25], ["Hg", 0.3302, 0.1651, 0.25], ["Hg", 0.8349, 0.1651, 0.25], ["Hg", 0.1651, 0.3302, 0.75], ["Hg", 0.6698, 0.8349, 0.75], ["Hg", 0.1651, 0.8349, 0.75]]}, "notes_on_the_results": {"doubts": ["In HSE06 the program warned of a possible lower state, with a gap or unpaired spins, though true metals can get that warning too. None was searched for.", "The mean Hall coefficient's sign depends on the scattering: r²SCAN's for equal paths is the opposite of that for equal times, and so may be wrong.", "In r²SCAN its bands' parts of the mean Hall coefficient for equal paths nearly cancel, so unequal scattering could change even its sign."]}, "run_times": ["r²SCAN relaxation of the crystal, with a search for lower electronic states, in our DFT code (8 atoms): 144 s on 32 vCPUs (Intel Xeon).", "r²SCAN Fermi sheets at 295 K, with their orbits in a magnetic field, in our DFT code, in which at least one calculation stopped for want of memory: 93 s on 16 vCPUs (Intel Xeon).", "r²SCAN Fermi sheets at 295 K, with their orbits in a magnetic field, in our DFT code (8 atoms): 110 s on 16 vCPUs (Intel Xeon).", "r²SCAN Fermi sheets at 0 K, with their orbits in a magnetic field, in our DFT code, 2 runs (8 atoms): 31 to 58 s each on 16 vCPUs (AMD EPYC, Intel Xeon).", "PBEsol Fermi sheets at 295 K, with their orbits in a magnetic field, in our DFT code, in which at least one calculation stopped for want of memory: 127 s on 16 vCPUs (Intel Xeon).", "PBEsol Fermi sheets at 295 K, with their orbits in a magnetic field, in our DFT code (8 atoms): 41 s on 16 vCPUs (AMD EPYC).", "LAK Fermi sheets at 295 K, with their orbits in a magnetic field, in our DFT code, in which at least one calculation stopped for want of memory: 107 s on 16 vCPUs (Intel Xeon).", "LAK Fermi sheets at 295 K, with their orbits in a magnetic field, in our DFT code (8 atoms): 30 s on 16 vCPUs (AMD EPYC).", "HSE06 Fermi sheets at 295 K, with their orbits in a magnetic field, in our DFT code (8 atoms): 185 s on 16 vCPUs (Intel Xeon).", "r²SCAN with spin–orbit coupling Fermi sheets at 295 K, with their orbits in a magnetic field, in our DFT code, in which at least one calculation stopped for want of memory: 102 s on 16 vCPUs (Intel Xeon).", "r²SCAN with spin–orbit coupling Fermi sheets at 295 K, with their orbits in a magnetic field, in our DFT code (8 atoms): 95 s on 16 vCPUs (Intel Xeon).", "r²SCAN Fermi sheets at 295 K, for the sum over their triangles, in our DFT code (8 atoms): 26 s on 16 vCPUs (AMD EPYC).", "PBEsol Fermi sheets at 295 K, for the sum over their triangles, in our DFT code (8 atoms): 30 s on 16 vCPUs (AMD EPYC).", "LAK Fermi sheets at 295 K, for the sum over their triangles, in our DFT code (8 atoms): 45 s on 16 vCPUs (Intel Xeon).", "r²SCAN with spin–orbit coupling Fermi sheets at 295 K, for the sum over their triangles, in our DFT code (8 atoms): 162 s on 16 vCPUs (Intel Xeon)."]}